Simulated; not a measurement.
{"formula": "Cs2TlUCl8", "space_group": "P2/m", "property": "refractive index and optical absorption", "method": {"name": "r²SCAN+U by independent particles, moved to HSE06's gap, without excitons, local fields, phonons or spin–orbit coupling", "program": "dft", "known_error": "We have no test on magnets, and in our tests on 54 other crystals with direct gaps over 1.2 eV, it missed the refractive index measured below the gap by 3% on average."}, "notes": ["Spin–orbit coupling, which is left out, splits a partly filled f shell, and may change the gap and this spectrum markedly.", "The onsets share the error of HSE06's gap. We have no test on such magnets, and in our tests on four magnetic dioxides of actinides HSE06 missed the measured gap by 0.3 eV on average.", "Coordinates of k are in the reciprocal axes of the conventional cell.", "The remaining notes are on the crystal's structure and ground state.", "The ground state's moments on uranium are the spins alone, without the orbital moments that spin–orbit coupling brings. The real moments on uranium, and their order, may be quite different, or they may vanish.", "In our tests on UO₂, CeO₂ and CeF₃, the gap in r²SCAN+U was about 1 to 3 eV too narrow (against the measured gaps in Chen and Kaltsoyannis, J. Phys. Chem. C 126, 11426, 2022; Lukens et al., Chemical Science, 2023; and Itoh et al., Journal of Luminescence, 2009).", "With spin–orbit coupling a gap in r²SCAN+U is usually too narrow, so it needn't be nearer the real one than the gap without.", "r²SCAN+U can choose the wrong magnetic order, or give one to a crystal that really has none."], "caution": "Some of these results are doubtful; see the notes after them.", "values": {"refractive_index_at_long_wavelengths": 1.73, "electronic_permittivity": 3.0, "refractive_index_at_589_nm": 1.81, "refractive_index_at_589_nm_by_polarisation": {"along b": 1.8, "at 11° from a": 1.8, "at 26° from c": 1.83}, "birefringence_at_long_wavelengths": 0.054, "birefringence_at_589_nm": 0.027, "abbe_number": null, "onset_of_direct_absorption_at_1_per_μm_eV": 1.63, "onset_above_band_gap_eV": 0.17, "onset_of_direct_absorption_at_10_per_μm_eV": 3.81, "direct_absorption_at_589_nm_per_μm": 2.7, "efficiency_of_an_ideal_solar_cell_0.5_μm_thick_by_direct_absorption_percent": 21.2}, "structure": {"cell": {"a": 5.92, "b": 10.192, "c": 8.094, "beta": 105.15}, "sites": [["Cs", "2i", 0, 0.2381, 0], ["Tl", "1g", 0.5, 0, 0.5], ["U", "1h", 0.5, 0.5, 0.5], ["Cl", "2m", -0.0043, 0, 0.2679], ["Cl", "2n", 0.0897, 0.5, 0.3056], ["Cl", "4o", 0.4106, 0.3186, 0.6899]], "relaxed_in": "r²SCAN+U (U = 1 eV on uranium)", "starting_structure": "a calculated one from the Alexandria database"}, "ground_state": {"method": "r²SCAN+U", "program": "dft", "energy_above_hull_meV_per_atom": 124, "magnetic_order": "ferromagnetic", "kind_of_order_is_decided_in_this_method": false}, "notes_on_the_results": {"notes": ["Every transition is moved up by 0.91 eV, which makes the least direct gap 1.47 eV, as in HSE06. That is also its band gap, to within 0.02 eV.", "The transition across r²SCAN+U's least direct gap, at the zone-boundary point k = (0.5, 0, −0.5), is forbidden or nearly so: its Kane energy 2|p|²/m is under 0.01 eV. No transition at that point up to 3.0 eV higher has a mean Kane energy of 1 eV.", "Some polarisation reaches 1 per μm at 1.60 eV, and at 1.75 eV all of them do, a spread of 0.15 eV. The first polarisation lies at 6° from a and the last at 47° from a, 52° apart. In between, the strongest absorption falls back to 1.7 per μm, at 1.66 eV.", "Up to 8 eV, the mean ε₂, smoothed by 0.1 eV, has 6 peaks, of which the lowest in energy and the most prominent are 0.36 at 1.8 eV, 1.4 at 4.2 eV, 2.7 at 5.9 eV and 2.4 at 6.7 eV.", "Light of 589 nm lies above the direct gap, so the index there is the real part of a complex one, which we haven't tested and which can change fast with the wavelength. The mean index rises by 0.0822 from 656 to 486 nm, for an Abbe number of 9.7, which doesn't count, since the crystal absorbs at or near those wavelengths.", "Sunlight (AM1.5G) offers 30.5 mA/cm² above the band gap of 1.46 eV, of which a film 500 nm thick on a mirror, with no reflection at its front, absorbs 20.0. With only the radiative loss of a perfect absorber with that gap, a film's efficiency would be 21.2%. That is as uncertain as the absorption near the edge.", "The shift exceeds the gap that it corrects, so the strength of the absorption near the edge is uncertain. Where that absorption is strong, the index is uncertain too, even at long wavelengths. In a magnet one shift for all transitions is crude, and those within an ion's own shell, which colour many such crystals, are missing. With Tl and uranium, spin–orbit coupling could lower the edge by anything from almost nothing to about 1.2 eV, and no value from this spectrum is corrected for that. If p, d or f levels of Tl and uranium form a band edge, spin–orbit coupling mixes them, which can brighten a weak or forbidden transition, though not one that parity forbids, and can shrink the spread between polarisations. r²SCAN+U misplaces the f levels of uranium, so the transitions from or to them are unreliable.", "The remaining notes are on the crystal's structure and ground state.", "The crystal's relaxation moved far from the starting structure.", "The magnetic order is undecided, since the lowest states are too close to rank with confidence."]}, "run_times": {"this_property": ["HSE06 single point with band energies, 2 runs (12 atoms, 20 k-points, bands at 6 k-points, spin-polarised): 5.9 to 8.9 min each on 16 vCPUs (Intel Xeon).", "PBEsol+U single point, 2 runs (12 atoms, 6 k-points, spin-polarised): 18 to 27 s each on 4 vCPUs (Intel Xeon).", "PBEsol+U search for the lowest filling of the orbitals (12 atoms, 6 k-points, spin-polarised, light settings): 2.8 min on 4 vCPUs (Intel Xeon).", "r²SCAN+U single point with independent-particle optics, 2 runs (12 atoms, 96 k-points, spin-polarised): 79 s (1 k-point for the optics, 34 empty bands) and 11 min (91 empty bands, k·p interpolation between the k-points) on 16 vCPUs.", "Together these used 7.4 vCPU-hours."]}}